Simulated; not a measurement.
{"formula": "BaZnP2O7", "space_group": "P-1", "property": "Seebeck coefficient against doping and temperature", "of": {"carriers": "holes"}, "method": {"name": "Boltzmann equation at a constant relaxation time, on HSE06's bands with spin–orbit coupling", "program": "The DFT code and BoltzTraP2 26.3.1", "known_error": "In our only tests with gaps over 1 eV in r²SCAN, on three oxides and TiCoSb, whose gaps reach 2.2 eV, it fell short of all 14 measured coefficients, typically by a third. Our tests had bands that were fitted to HSE06's levels at fewer k-points."}, "notes": ["Each mass is that of one parabolic band with as many holes and the same conductivity or Seebeck coefficient.", "The values without an axis are for grains of all orientations side by side. In so low a symmetry the axes are the conductivity's principal ones, which are found anew at each doping and temperature.", "While one sign of carrier conducts, the coefficient depends on how the relaxation time changes with energy, and not on its length. The second set of values has scattering in proportion to the density of states, which in doped crystals missed measurements by more, nearly always falling short, and sometimes had the wrong sign.", "Doping only moves the Fermi level in the static crystal's bands, which is crude at 10²¹ per cm³. Phonon drag and polarons are left out, and whether the crystal can be so doped or so heated isn't calculated.", "The remaining notes are on the crystal's structure and ground state.", "The gap in r²SCAN is typically 20 to 30% too narrow, by our tests."], "caution": "Some of these results are doubtful; see the notes after them.", "structure": {"cell": {"a": 5.311, "b": 7.357, "c": 7.595, "alpha": 102.57, "beta": 92.5, "gamma": 94.11}, "sites": [["Ba", "2i", 0.2018, 0.2765, 0.4317], ["Zn", "2i", 0.2007, 0.1119, 0.8946], ["P", "2i", 0.2972, 0.7689, 0.2855], ["P", "2i", 0.2949, 0.6887, 0.8998], ["O", "2i", 0.0677, 0.8857, 0.2974], ["O", "2i", 0.1112, 0.8447, 0.9061], ["O", "2i", 0.2153, 0.5218, 0.7534], ["O", "2i", 0.2702, 0.6275, 0.0901], ["O", "2i", 0.2951, 0.6521, 0.426], ["O", "2i", 0.4315, 0.2311, 0.1031], ["O", "2i", 0.4559, 0.1087, 0.7033]], "relaxed_in": "r²SCAN", "starting_structure": "a measured one from the Crystallography Open Database"}, "values": {"net_doping_per_cm3": [1e+18, 1e+19, 1e+20, 1e+21], "seebeck_coefficient_microvolt_per_K": {"300 K": [706, 508, 311, 119], "600 K": [775, 576, 378, 184], "900 K": [824, 625, 427, 233]}, "seebeck_coefficient_with_scattering_by_density_of_states_microvolt_per_K": {"300 K": [663, 465, 268, 85], "600 K": [751, 553, 355, 167], "900 K": [802, 604, 406, 213]}, "seebeck_coefficient_by_axis_microvolt_per_K": {"best conducting": {"300 K": [699, 501, 303, 111], "600 K": [769, 570, 372, 182], "900 K": [829, 631, 433, 242]}, "second": {"300 K": [730, 532, 334, 139], "600 K": [788, 589, 390, 189], "900 K": [816, 617, 419, 220]}, "third": {"300 K": [677, 479, 281, 91], "600 K": [758, 560, 362, 173], "900 K": [826, 627, 430, 241]}}, "conductivity_over_relaxation_time_1e18_per_ohm_m_s": {"300 K": [0.004, 0.039, 0.39, 3.2], "600 K": [0.0024, 0.024, 0.24, 2.1], "900 K": [0.0019, 0.019, 0.18, 1.7]}, "conductivity_over_relaxation_time_by_axis_1e18_per_ohm_m_s": {"best conducting": {"300 K": [0.0067, 0.067, 0.65, 5.2], "600 K": [0.0038, 0.038, 0.38, 3.3], "900 K": [0.0029, 0.029, 0.29, 2.7]}, "second": {"300 K": [0.0038, 0.038, 0.38, 3.5], "600 K": [0.0028, 0.028, 0.27, 2.5], "900 K": [0.0021, 0.021, 0.21, 2.0]}, "third": {"300 K": [0.0014, 0.013, 0.13, 0.88], "600 K": [0.00068, 0.0068, 0.067, 0.54], "900 K": [0.0005, 0.005, 0.05, 0.45]}}, "fermi_level_below_the_valence_band_top_eV": {"300 K": [-0.16, -0.1, -0.04, 0.04], "600 K": [-0.37, -0.25, -0.13, 0.0], "900 K": [-0.6, -0.42, -0.25, -0.06]}, "conductivity_mass_in_electron_masses": {"300 K": [7.1, 7.1, 7.3, 8.8], "600 K": [12, 12, 12, 13], "900 K": [15, 15, 15, 17]}, "seebeck_mass_in_electron_masses": {"300 K": [5.2, 5.2, 5.2, 4.5], "600 K": [4.4, 4.4, 4.4, 4.2], "900 K": [4.3, 4.3, 4.3, 4.2]}, "highest_power_factor_over_relaxation_time_1e10_W_per_m_K2_s": {"300 K": 5.5, "600 K": 7.1, "900 K": 9.3}, "doping_at_that_power_factor_per_cm3": {"300 K": 5e+20, "600 K": 9e+20, "900 K": 1e+21}, "seebeck_coefficient_at_that_power_factor_microvolt_per_K": {"300 K": 182, "600 K": 190, "900 K": 233}, "gap_of_these_bands_eV": 6.51}, "ground_state": {"method": "r²SCAN", "program": "dft", "energy_above_hull_meV_per_atom": 0, "magnetic_order": "none"}, "notes_on_the_results": {"notes": ["The holes are so heavy that they may hop rather than move in bands, which the calculation assumes.", "HSE06's levels were calculated at every k-point. A rough fit to them, from r²SCAN's bands, served only to choose the first of those k-points.", "The bands have a gap of 6.51 eV, against a gap of 5.26 eV in r²SCAN with spin–orbit coupling.", "Within 0.3 eV of their top, the valence bands have maxima at Γ (one valley), at the zone-boundary point k = (0.5, −0.5, 0.5) (one valley, 0.08 eV lower), at a point near k = (0.04, 0.43, 0.25) (2 valleys, 0.14 eV lower) and at the zone-boundary point k = (0, 0.5, 0) (one valley, 0.23 eV lower). Here k is in the reciprocal axes of the conventional cell. Valleys with a barrier of under 15 meV between them count as one. Where two bands cross, the interpolation can make the crossing look like a valley.", "The sums count the calculated bands' states within 1.2 eV of the band edges, with BoltzTraP2's limit on the Fermi function's argument (fd._FD_XMAX) set to 60. For the second set, our script finds the mean squared velocity at each energy in bins of 0.005 meV, on up to eight randomly shifted k-meshes.", "BoltzTraP2 interpolated the bands from 209 k-points that symmetry leaves distinct, and misses further points near the edges by about 1 meV. As a check, the sums were repeated with those further points in the interpolation, with other random shifts. That changes the given tables of Seebeck coefficients and conductivities by 1% or less, with a coefficient's size taken as at least 86 μV/K and at most 500.", "The highest power factor is sought among the dopings of 10¹⁷ to 10²¹ per cm³ that give the coefficient the carriers' own sign, and leave the Fermi level within 0.5 eV of the gap. At 900 K it is still rising at one of those limits."]}, "run_times": {"this_property": ["r²SCAN+SOC single point with band energies, 5 runs (22 atoms, 36 k-points): from 21 s (bands at 10 k-points) to 69 s (bands at 86 k-points) on 16 vCPUs (AMD EPYC), summing to 3.4 min.", "Gaussian-process model of a hybrid's correction to the bands, 3 runs: 2 s each on 4 vCPUs (AMD EPYC), summing to 6 s.", "HSE06+SOC single point with band energies, 6 runs (22 atoms, 18 k-points, light settings): from 88 s (bands at 9 k-points) to 16 min (bands at 77 k-points) on 32 vCPUs, summing to 46 min.", "BoltzTraP2, band interpolation and Boltzmann transport, 2 runs (22 atoms, 13 bands): 40 s (233 irreducible k-points) and 41 s (209 irreducible k-points) on 4 vCPUs (AMD EPYC).", "BoltzTraP2, band interpolation and search for valleys (22 atoms, 13 bands, 209 irreducible k-points): 5 s on 4 vCPUs (AMD EPYC).", "Together these used 25 vCPU-hours."]}}